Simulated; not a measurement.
{"formula": "SrFe(SeO4)2", "space_group": "P-1", "property": "relaxed structure and formation energy", "method": {"name": "r²SCAN+U (U = 2.5 eV on Fe)", "program": "dft", "known_error": "On oxides and halides with a U in our tests, it missed measured formation enthalpies by 0.03 eV per atom and volumes by 1% on average. Its competing phases and elements may have used any of our builds. Put on one zero, their energies agreed within 0.13 meV per atom in nine of ten, but about one magnetic run in fifty ended in another state."}, "notes": ["A learned potential took the relaxation's first steps, and DFT finished it. No distortion of lower symmetry was looked for, except any that an order of spins or orbitals brings, so the crystal may be unstable against one.", "The hull is built from a list of measured and predicted phases of these elements, in the same method. Most of those were relaxed by a learned potential and then loosely by DFT, which in a few left the potential's cell as it was.", "The energies of the metals with a U, and of O₂, F₂ and Cl₂, each have a shift that is fitted to measured formation enthalpies.", "A label such as O1 counts that element's sites, in the structure's order.", "The crystal's structure is within 0.1 Å of space group R-3.", "The formation energy is relative to fcc Sr (ferromagnetic in r²SCAN, unlike the real metal; the moments lower that metal by about 8 meV per Sr atom), Fe's fitted energy, trigonal Se and O₂'s fitted energy.", "Our list of phases has no other structure of this formula, so none was compared.", "In our tests on oxides, the gap in r²SCAN with a U missed measured ones by 0.5 eV on average, and was about as often too wide as too narrow.", "r²SCAN+U can choose the wrong magnetic order, or give one to a crystal that really has none.", "With a U, an order of the d orbitals can distort a crystal far more than it really does."], "caution": "Some of these results are doubtful; see the notes after them.", "structure": {"cell": {"a": 4.957, "b": 4.975, "c": 7.823, "alpha": 90.37, "beta": 108.38, "gamma": 119.61}, "sites": [["Sr", "1a", 0, 0, 0], ["Fe", "1g", 0, 0.5, 0.5], ["Se", "2i", 0.4935, 0.2455, 0.7399], ["O", "2i", 0.1308, 0.2218, 0.6763], ["O", "2i", 0.231, 0.457, 0.3227], ["O", "2i", 0.356, 0.6791, 0.0336], ["O", "2i", 0.4562, 0.9088, 0.6753]], "relaxed_in": "r²SCAN+U (U = 2.5 eV on Fe)", "before_relaxation": {"source": "a calculated one from the Alexandria database", "space_group": "R-3", "cell": {"a": 5.062, "c": 22.22}, "sites": [["Sr", "3a", 0, 0, 0], ["Fe", "3b", 0, 0, 0.5], ["Se", "6c", 0, 0, 0.2447], ["O", "6c", 0, 0, 0.3204], ["O", "18f", 0.0055, 0.3246, 0.2238]]}}, "values": {"formation_energy_eV_per_atom": -1.475, "energy_above_hull_meV_per_atom": 94, "band_gap_eV": 2.06, "gap_is_direct": false, "least_direct_gap_eV": 2.22, "density_g_per_cm3": 4.57, "volume_Å3_per_atom": 13.01, "magnetic_order": "ferromagnetic", "kind_of_order_is_decided_in_this_method": false, "net_moment_μB_per_formula_unit": 4.0, "dimensions_of_bonding": 3, "is_polar": false, "nearest_neighbours_Å": {"Se–O": 1.65, "Fe–O": 2.13, "Sr–O": 2.87}, "neighbours": {"Sr": "12 O (2 at 2.87, 2 at 2.88 and 8 at 2.90 Å) [SrO₁₂ cuboctahedron]", "Fe": "6 O (2 at 2.13 and 4 at 2.14 Å) [FeO₆ octahedron, angles 87 to 93°]", "Se": "4 O at 1.65 Å [SeO₄ tetrahedron, angles 106 to 113°]", "O1, O2 and O4": "1 Se at 1.65 Å, 1 Fe at 2.13 to 2.14 Å (Se–O–Fe 124 to 125°) and 1 Sr at 2.90 Å", "O3": "1 Se at 1.65 Å and 3 Sr (1 at 2.87, 1 at 2.88 and 1 at 2.90 Å)"}, "lowest_mixture_of_other_formulas": [{"formula": "SrSeO4", "space_group": "P2_1/c", "share_of_atoms": 0.5, "formation_energy_eV_per_atom": -1.955, "structure_is_from": "the Materials Project"}, {"formula": "Fe2(SeO4)3", "space_group": "P2_1/c", "share_of_atoms": 0.236, "formation_energy_eV_per_atom": -1.024, "structure_is_from": "the Materials Project"}, {"formula": "Fe2O(SeO3)2", "space_group": "Pccn", "share_of_atoms": 0.229, "formation_energy_eV_per_atom": -1.267, "structure_is_from": "the Materials Project"}, {"formula": "Fe2O3", "space_group": "R-3c", "share_of_atoms": 0.035, "formation_energy_eV_per_atom": -1.703, "structure_is_from": "the Materials Project"}], "energy_above_that_mixture_meV_per_atom": 94}, "notes_on_the_results": {"notes": ["The lowest orders that were compared lie within 1 meV per magnetic atom of each other, so in this method the crystal would order only below about 10 K, if at all, unless other pairs of spins couple more strongly.", "The crystal's relaxation began in space group R-3 with 12 atoms in the primitive cell, and didn't keep that symmetry.", "Through its 12 O, Sr shares edges with 6 Sr and 6 Se, and corners with 6 Fe. Through its 6 O, Fe shares corners with 6 Sr and 6 Se. Through its 4 O, Se shares edges with 3 Sr, and corners with 3 Fe.", "The magnetic order is undecided, since the lowest states are too close to rank with confidence.", "The gap depends on the order: in r²SCAN+U and on the same k-points, another state, with opposed spins and no net moment, has a gap that is 0.07 eV wider.", "Occupations of the d shells' natural orbitals, out of 1 for each spin, with U = 2.5 eV on Fe: Fe, majority 1.00 × 3, 0.99 × 2 and minority 0.98, 0.10, 0.08, 0.03, 0.02.", "The electrons with a U may settle in several states, and this is the lowest that a search found in this cell. The orbitals with a U have less symmetry than the starting structure, and the atoms were free to follow.", "The band gap runs from the top of the valence bands at a point near k = (−0.19, 0.14, 0.22) in the minority spin to the bottom of the conduction bands at Γ in the other. At their nearest, the two edges' k-points lie 0.28 Å⁻¹ apart. The least direct gap within one spin lies at Γ. Here k is in the reciprocal axes of the conventional cell."]}, "run_times": {"relaxation_and_ground_state": ["The learned potential PET-OMat, first guess at the structure, which DFT may not use (12 atoms): 9 s on 4 vCPUs (Intel Xeon).", "r²SCAN+U single point (12 atoms, 64 k-points, spin-polarised): 23 s on 4 vCPUs (AMD EPYC).", "r²SCAN+U search for the lowest filling of the orbitals, 3 runs (12 atoms, spin-polarised, light settings): from 14 s (18 k-points) to 2.2 min (25 k-points) on 4 vCPUs (AMD EPYC), summing to 3.2 min.", "r²SCAN+U single point, 17 runs (12 atoms): from 10 s (75 k-points, light settings) to 34 s (64 k-points, spin-polarised) on 4 vCPUs (AMD EPYC), summing to 6.3 min.", "r²SCAN+U single point, 7 runs (24 atoms, 40 k-points, spin-polarised, light settings): 10 to 15 s each on 16 vCPUs (AMD EPYC), summing to 86 s.", "r²SCAN+U relaxation, 5 runs (spin-polarised): from 16 s (12 atoms, 75 k-points, 4 steps) to 38 s (24 atoms, 128 k-points, 2 steps) on 16 vCPUs (AMD EPYC), summing to 2.1 min.", "r²SCAN+U single point with band energies, 2 runs (12 atoms, 256 k-points, spin-polarised): 17 s (bands at 22 k-points) and 31 s (bands at 233 k-points) on 16 vCPUs (AMD EPYC).", "Together these used 1.8 vCPU-hours."]}}